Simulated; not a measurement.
{"formula": "CuS", "space_group": "P6_3/mmc", "property": "a calculation that gave no result", "of": "the paramagnet's gap, local moments and mass enhancement, from its d electrons' repulsion", "method": {"name": "DFT+DMFT, starting from the crystal as relaxed in r²SCAN", "program": "Quantum ESPRESSO 7.5", "settings": {"double_counting": "fixed", "bands": "pbesol", "kelvin": 600, "anion_u": true}, "in_general": "Dynamical mean-field theory solves open d shells' density–density repulsion by quantum Monte Carlo, without magnetic order, spin–orbit coupling or correlations between atoms. It starts from DFT, with a fixed U lowering anions' p levels. U is from linear response (±0.5 eV), and J 70% of the atom's. Gaps are mostly within 1 eV of measurement (Fe₂O₃'s is nearly doubled), γ within about threefold. Some Mott insulators stay metallic. This calculation starts from PBEsol's bands. In our tests its gaps on r²SCAN's and PBEsol's bands differed by up to about 0.8 eV, either way. On r²SCAN's its γ was lower in 9 of 10 metals, typically by 15%, and so further below measurement in 8. On r²SCAN's bands over a third of the high-spin oxides of Mn, Fe and Co didn't settle, and so got no values. On PBEsol's, the fluoride MnF₂'s gap is 2 to 4 eV too narrow. Quantum ESPRESSO gives the bands and U. TRIQS gives the orbitals and lattice sums, and w2dynamics the Monte Carlo, which TRIQS repeats. Our own scripts run the loop, fit the self-energy, and derive gaps, masses and γ."}, "notes": ["Its times may leave out other runs that it had begun."], "structure": {"cell": {"a": 3.771, "c": 16.34}, "sites": [["Cu", "2c", "1/3", "2/3", 0.25], ["Cu", "4f", "1/3", "2/3", 0.6071], ["S", "2d", "1/3", "2/3", 0.75], ["S", "4e", 0, 0, 0.0643]], "relaxed_in": "r²SCAN", "starting_structure": "a measured one from the Crystallography Open Database"}, "notes_on_the_results": {"notes": ["In PBEsol without spin, the d shells of Cu1 and Cu2 have under 0.15 states in the nearest 1.5 eV of the filled bands or of the empty ones. That is this method's cut-off, so it finds no open shell to correlate."]}, "run_times": {"this_calculation": ["Quantum ESPRESSO, PBEsol ground state with its orbital projections (12 atoms): 15 s on 16 vCPUs (AMD EPYC)."]}}